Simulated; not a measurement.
{"formula": "Sc5Pt6In", "space_group": "Immm", "property": "Bader charges", "method": {"name": "r²SCAN, with Bader's analysis of the density", "program": "our DFT code", "known_error": "In our tests on over 100 crystals, our DFT code's and VASP's mean charges of an element differed by 0.01 e in the median, and by about 0.3 e at most, in perchlorates, where our DFT code's match a calculation with all the electrons."}, "notes": ["A Bader charge is not an oxidation state: in a salt it's usually smaller, and in an alloy it also counts how the atoms share the space.", "Our own script averages the atoms' charges, and gives any maximum of the density on a bond between two like atoms of a non-metal or metalloid to those atoms.", "Electrons between the atoms, as in an electride, count as an atom's unless the density has a maximum there.", "The values leave out spin–orbit coupling."], "values": {"mean_charges_e": {"Sc": 1.69, "Pt": -1.5, "In": 0.57}, "mean_basin_volumes_Å3": {"Sc": 9.9, "Pt": 24.3, "In": 17.1}}, "structure": {"cell": {"a": 4.632, "b": 6.599, "c": 13.893}, "sites": [["Sc", "2a", 0, 0, 0], ["Sc", "4i", 0, 0, 0.3401], ["Sc", "4j", 0.5, 0, 0.1685], ["Pt", "4h", 0, 0.2696, 0.5], ["Pt", "8l", 0, 0.2415, 0.1731], ["In", "2d", 0.5, 0, 0.5]], "relaxed_in": "r²SCAN", "starting_structure": "a calculated one from the Alexandria database"}, "ground_state": {"method": "r²SCAN", "program": "our DFT code", "energy_above_hull_meV_per_atom": 4, "magnetic_order": "none"}, "run_times": {"this_property": ["Our DFT code, r²SCAN single point with Bader charges (12 atoms, 432 k-points): 8 s on 16 vCPUs (AMD EPYC)."]}}